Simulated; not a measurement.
{"formula": "Sc4Pd2AgIn", "space_group": "R-3m", "property": "relaxed structure and formation energy", "method": {"name": "r²SCAN", "program": "dft", "known_error": "On alloys and other crystals with few anions or none in our tests, it missed measured formation enthalpies by 0.05 eV per atom and volumes by 1.5% on average. Its competing phases and elements may have used any of our builds. Put on one zero, their energies agreed within 0.13 meV per atom in nine of ten, but about one magnetic run in fifty ended in another state."}, "notes": ["A learned potential took the relaxation's first steps, and DFT finished it. No distortion of lower symmetry was looked for, except any that an order of spins or orbitals brings, so the crystal may be unstable against one.", "The hull is built from a list of measured and predicted phases of these elements, in the same method. Most of those were relaxed by a learned potential and then loosely by DFT, which in a few left the potential's cell as it was.", "In our tests the cohesive energies of 22 transition metals missed by 0.4 eV per atom on average, and a compound carries its elements' errors in proportion.", "The states at the Fermi level are averaged over about 0.1 eV.", "A label such as Sc1 counts that element's sites, in the structure's order.", "The formation energy is relative to hcp Sc (ferromagnetic in r²SCAN, unlike the real metal; the moments lower that metal by about 40 meV per Sc atom), fcc Pd (ferromagnetic in r²SCAN, unlike the real metal; the moments lower that metal by about 10 meV per Pd atom), fcc Ag and tetragonal In.", "Our list of phases has no other structure of this formula, so none was compared."], "structure": {"cell": {"a": 4.788, "c": 23.549}, "sites": [["Sc", "6c", 0, 0, 0.121], ["Sc", "6c", 0, 0, 0.3721], ["Pd", "6c", 0, 0, 0.2451], ["Ag", "3a", 0, 0, 0], ["In", "3b", 0, 0, 0.5]], "relaxed_in": "r²SCAN", "before_relaxation": {"source": "a calculated one from the Alexandria database", "space_group": "R-3m", "cell": {"a": 4.813, "c": 23.623}, "sites": [["Sc", "6c", 0, 0, 0.1214], ["Sc", "6c", 0, 0, 0.3722], ["Pd", "6c", 0, 0, 0.2454], ["Ag", "3a", 0, 0, 0], ["In", "3b", 0, 0, 0.5]]}}, "values": {"formation_energy_eV_per_atom": -0.63, "energy_above_hull_meV_per_atom": 44, "cohesive_energy_eV_per_atom": 4.33, "band_gap_eV": 0.0, "states_at_fermi_level_per_eV_per_atom": 0.62, "unenhanced_sommerfeld_coefficient_mJ_per_K2_per_mol_of_atoms": 1.45, "density_g_per_cm3": 6.56, "volume_Å3_per_atom": 19.48, "magnetic_order": "none", "dimensions_of_bonding": 3, "is_polar": false, "nearest_neighbours_Å": {"Sc–Ag": 2.85, "Sc–Pd": 2.87, "Sc–In": 2.97}, "neighbours": {"Sc1": "1 Ag at 2.85 Å, 4 Pd (3 at 2.87 and 1 at 2.92 Å), 3 In at 2.97 Å and 6 Sc (3 at 3.37 and 3 at 3.50 Å)", "Sc2": "3 Ag at 2.91 Å, 4 Pd (1 at 2.99 and 3 at 3.00 Å), 1 In at 3.01 Å and 6 Sc (3 at 3.31 and 3 at 3.37 Å)", "Pd": "8 Sc at 2.87 to 3.00 Å and 3 In at 3.32 Å", "Ag": "8 Sc (2 at 2.85 and 6 at 2.91 Å) [cube]", "In": "8 Sc (6 at 2.97 and 2 at 3.01 Å) and 6 Pd at 3.32 Å"}, "shortest_distances_of_other_pairs_Å": {"Pd–Ag": 3.46}, "lowest_mixture_of_other_formulas": [{"formula": "ScPd", "space_group": "Pm-3m", "share_of_atoms": 0.45, "formation_energy_eV_per_atom": -0.908, "structure_is_from": "the Materials Project"}, {"formula": "Sc2In", "space_group": "P6_3/mmc", "share_of_atoms": 0.225, "formation_energy_eV_per_atom": -0.477, "structure_is_from": "the Materials Project"}, {"formula": "ScAg2", "space_group": "I4/mmm", "share_of_atoms": 0.188, "formation_energy_eV_per_atom": -0.292, "structure_is_from": "the Materials Project"}, {"formula": "Sc5Pd2In4", "space_group": "Pbam", "share_of_atoms": 0.138, "formation_energy_eV_per_atom": -0.746, "structure_is_by_analogy": true}], "energy_above_that_mixture_meV_per_atom": 44}, "notes_on_the_results": {"notes": ["No lower state came from starting with parallel or opposed spins."]}, "run_times": {"relaxation_and_ground_state": ["The learned potential PET-MAD, first guess at the structure, which DFT may not use (8 atoms): 11 s on 4 vCPUs (AMD EPYC).", "r²SCAN single point, 11 runs: from 11 s (8 atoms, 64 k-points, spin-polarised) to 31 s (16 atoms, 121 k-points, spin-polarised, light settings) on 4 vCPUs (Intel Xeon), summing to 3.4 min.", "r²SCAN relaxation (8 atoms, 256 k-points, 6 steps): 27 s on 4 vCPUs (Intel Xeon).", "r²SCAN single point with band energies (8 atoms, 256 k-points, bands at 154 k-points): 28 s on 4 vCPUs (Intel Xeon).", "Together these used 18 vCPU-minutes."]}}